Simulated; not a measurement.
{"formula": "Ba2Zn6Si3", "space_group": "P-62m", "property": "electric field gradients and quadrupole couplings", "method": {"name": "r²SCAN", "program": "dft", "known_error": "In our tests on 74 crystals, 83 quadrupole couplings of various elements lay typically 10% from the measured ones, and within 25% four times in five, though small ones can be far off."}, "notes": ["The gradients are for atoms at rest. Vzz is the tensor's principal value of largest size. A coupling is the size of eQVzz/h, for the isotope's tabulated quadrupole moment Q (Stone, IAEA, INDC(NDS)-0833, 2021). A site's number counts its element's sites in the structure's order."], "caution": "Some of these results are doubtful; see the notes after them.", "structure": {"cell": {"a": 7.846, "c": 4.283}, "sites": [["Ba", "2c", "1/3", "2/3", 0], ["Zn", "3f", 0.1844, 0, 0], ["Zn", "3g", 0.7057, 0, 0.5], ["Si", "3g", 0.3468, 0, 0.5]], "relaxed_in": "r²SCAN", "starting_structure": "a calculated one from the Open Quantum Materials Database"}, "values": {"sites": {"Ba": {"Vzz_1e21_V_per_m2": 0.18, "asymmetry": 0.0, "isotope": "137Ba", "quadrupole_coupling_size_MHz": 1.03, "highest_NQR_line_MHz": 0.513}, "Zn1": {"Vzz_1e21_V_per_m2": 4.27, "asymmetry": 0.87, "Vzz_axis": "at right angles to c", "isotope": "67Zn", "quadrupole_coupling_size_MHz": 12.6, "highest_NQR_line_MHz": 3.4}, "Zn2": {"Vzz_1e21_V_per_m2": -5.64, "asymmetry": 0.4, "Vzz_axis": "at right angles to c", "isotope": "67Zn", "quadrupole_coupling_size_MHz": 16.6, "highest_NQR_line_MHz": 4.84}, "Si": {"Vzz_1e21_V_per_m2": -1.91, "asymmetry": 0.51}}}, "ground_state": {"method": "r²SCAN", "program": "dft", "energy_above_hull_meV_per_atom": 49, "magnetic_order": "none"}, "notes_on_the_results": {"notes": ["At Ba and Si, a coarser mesh of k-points may change the gradient by up to a quarter, or by 0.04 × 10²¹ V/m² where it is small.", "Where the asymmetry is near 1, Vzz's sign and axis say little."]}, "run_times": {"this_property": ["r²SCAN single point with electric field gradients, 2 runs (11 atoms): 23 s (588 k-points) and 33 s (960 k-points) on 4 vCPUs (AMD EPYC)."]}}